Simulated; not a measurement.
{"formula": "CsNH2SO3", "space_group": "Pnma", "property": "Bader charges", "method": {"name": "r²SCAN, with Bader's analysis of the density", "program": "our DFT code", "known_error": "In our tests on over 100 crystals, our DFT code's and VASP's mean charges of an element differed by 0.01 e in the median, and by about 0.3 e at most, in perchlorates, where our DFT code's match a calculation with all the electrons."}, "notes": ["A Bader charge is not an oxidation state: in a salt it's usually smaller, and in an alloy it also counts how the atoms share the space.", "Our own script averages the atoms' charges, and gives any maximum of the density on a bond between two like atoms of a non-metal or metalloid to those atoms.", "The remaining notes are on the crystal's structure and ground state.", "A real form can lie above another if it is made at high pressure or temperature. DFT can also misrank two forms, as r²SCAN puts rutile above anatase, and hcp Co above bcc.", "The gap in r²SCAN is typically 20 to 30% too narrow, by our tests."], "caution": "The crystal's structure or ground state is in some doubt; see the notes after the results.", "values": {"mean_charges_e": {"Cs": 0.92, "N": -1.36, "H": 0.44, "S": 3.87, "O": -1.43}, "mean_basin_volumes_Å3": {"Cs": 36.2, "N": 16.6, "H": 3.1, "S": 4.1, "O": 18.7}}, "structure": {"cell": {"a": 8.625, "b": 6.577, "c": 8.49}, "sites": [["Cs", "4c", 0.1231, 0.25, 0.0803], ["N", "4c", 0.5029, 0.25, 1.0007], ["H", "8d", 0.0073, 0.1249, 0.4286], ["S", "4c", 0.1441, 0.25, 0.6334], ["O", "4c", 0.2943, 0.25, 0.5538], ["O", "8d", 0.1169, 0.0636, 0.7233]], "relaxed_in": "r²SCAN", "starting_structure": "a calculated one from the Materials Project"}, "ground_state": {"method": "r²SCAN", "program": "our DFT code", "energy_above_hull_meV_per_atom": 86, "magnetic_order": "none"}, "notes_on_the_results": {"notes": ["The remaining notes are on the crystal's structure and ground state.", "Another structure of this formula, a measured one (COD 8101552) in space group P2_1/c, lies 26 meV per atom below the crystal."]}, "run_times": {"this_property": ["Our DFT code, r²SCAN single point with Bader charges (32 atoms, 72 k-points): 17 s on 16 vCPUs (AMD EPYC)."]}}